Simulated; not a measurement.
{"formula": "Fe2OF3", "space_group": "Imma", "property": "effective masses", "method": {"name": "r²SCAN+U without spin–orbit coupling or phonons, as the bare bands' conductivity masses, averaged over each edge's carriers at 300 K", "program": "The DFT code and BoltzTraP2 26.3.1"}, "notes": ["A carrier's mass is the harmonic mean over directions.", "The distance to the next band is the least at one k-point, among the states within 0.1 eV of the edge.", "A density-of-states mass is that of one band with both spins which would hold as many carriers.", "The moments are held in their order, which a real crystal may have lost at 300 K. Another order, even of nearly the same energy, can halve or double a heavy mass.", "Values are capped at 50 mₑ. A heavier mass is only rough, and the interpolation's noise can make it far too light.", "These masses can depend strongly on the U, and with the same U two codes differed by a quarter in one of our tests. Real carriers in such a crystal may hop as small polarons, which are left out.", "Coordinates of k are in the reciprocal axes of the conventional cell.", "The remaining notes are on the crystal's structure and ground state.", "In our tests on five chlorides and bromides, the gap in r²SCAN with a U was up to 1.5 eV too narrow. We have tested no fluoride, whose gap may be several eV too narrow.", "r²SCAN+U can choose the wrong magnetic order, or give one to a crystal that really has none."], "caution": "Some of these results are doubtful; see the notes after them.", "values": {"electron_mass_mₑ": 4.6, "electron_masses_by_direction_mₑ": {"along a": 1.7, "along b": 26, "along c": "over 50"}, "electron_density_of_states_mass_mₑ": 10, "effective_density_of_conduction_states_at_300_K_per_cm3": 8e+20, "conduction_bottom_at": "zone-boundary point k = (0, 0.5, 0.5)", "distance_to_the_next_conduction_band_of_its_spin_eV": 0.02, "distance_to_the_conduction_bottom_of_the_other_spin_eV": 2.56, "hole_mass_mₑ": 9.7, "hole_masses_by_direction_mₑ": {"along a": 3.3, "along b": "over 50", "along c": "over 50"}, "hole_density_of_states_mass_mₑ": 16, "effective_density_of_valence_states_at_300_K_per_cm3": 1.5e+21, "valence_top_at": "zone-boundary point k = (0, 0.5, 0.5)", "distance_to_the_next_valence_band_of_its_spin_eV": 0.32, "distance_to_the_valence_top_of_the_other_spin_eV": 1.27}, "structure": {"cell": {"a": 6.149, "b": 6.856, "c": 6.594}, "sites": [["Fe", "4c", 0.25, 0.25, 0.25], ["Fe", "4e", 0, 0.25, 0.7117], ["O", "4e", 0, 0.25, 0.4226], ["F", "4e", 0, 0.25, 0.0336], ["F", "8g", 0.25, 0.5416, 0.25]], "relaxed_in": "r²SCAN+U (U = 2.5 eV on Fe)", "starting_structure": "a calculated one from the Materials Project"}, "ground_state": {"method": "r²SCAN+U", "program": "dft", "energy_above_hull_meV_per_atom": 43, "magnetic_order": "ferrimagnetic"}, "notes_on_the_results": {"notes": ["Electrons, whose edge lies at the zone-boundary point k = (0, 0.5, 0.5): 1.67 mₑ along a, 25.8 along b and 72 along c, with a harmonic mean of 4.62. Their density-of-states mass, that of one band with both spins which would hold as many carriers as all their valleys do, is 10.1 mₑ. At the edge's own wavevector, the next band of its spin lies 0.08 eV higher. Among the states within 0.1 eV of the edge, that vertical distance falls to about 0.02 eV. The other spin's edge lies about 2.56 eV higher.", "Holes, whose edge lies at the zone-boundary point k = (0, 0.5, 0.5): 3.28 mₑ along a, 460 along b and 1000 along c, with a harmonic mean of 9.74. Their density-of-states mass, that of one band with both spins which would hold as many carriers as all their valleys do, is 15.6 mₑ. At the edge's own wavevector, the next band of its spin lies 0.62 eV lower. Among the states within 0.1 eV of the edge, that vertical distance falls to about 0.32 eV. The other spin's edge lies about 1.27 eV lower.", "The gap of these bands, 0.66 eV, is well under HSE06's, 1.14, but HSE06 can overstate the gaps of such compounds, so either may be the nearer.", "The remaining notes are on the crystal's structure and ground state.", "Another structure of this formula, one from the Materials Project in space group Amm2, lies 14 meV per atom below the crystal."], "on_the_method": {"known_error": "We have no test on magnets or on bands as narrow as its electrons' and holes', whose masses depend strongly on the functional and the U, and whose real carriers often hop as small polarons."}}, "run_times": {"this_property": ["r²SCAN+U single point with band energies, 5 runs (12 atoms, 256 k-points, spin-polarised): from 12 s (bands at 77 k-points) to 27 s (bands at 320 k-points) on 16 vCPUs (AMD EPYC), summing to 1.7 min.", "r²SCAN+U single point with band energies (12 atoms, 256 k-points, bands at 2 k-points, spin-polarised): 15 s on 4 vCPUs (AMD EPYC).", "BoltzTraP2, band interpolation and Boltzmann transport (12 atoms, 7 bands, 527 irreducible k-points): 9 s on 4 vCPUs (Intel Xeon).", "Together these used 29 vCPU-minutes."]}}